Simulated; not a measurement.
{"formula": "Ca2IrCu3Ga4", "space_group": "P-4m2", "property": "electric field gradients and quadrupole couplings", "method": {"name": "r²SCAN", "program": "dft", "known_error": "These runs use's own PAW data, which differ from the ground state's."}, "notes": ["The gradients are for atoms at rest. Vzz is the tensor's principal value of largest size. A coupling is the size of eQVzz/h, for the isotope's tabulated quadrupole moment Q (Stone, IAEA, INDC(NDS)-0833, 2021). A site's number counts its element's sites in the structure's order.", "Spin–orbit coupling is left out, which can move the gradients at and beside Ir. In our tests it moved some heavy elements' by next to nothing, and Bi's in Bi₂Se₃ by over half."], "structure": {"cell": {"a": 4.032, "c": 10.672}, "sites": [["Ca", "2g", 0, 0.5, 0.255], ["Ir", "1a", 0, 0, 0], ["Cu", "1b", 0.5, 0.5, 0], ["Cu", "2g", 0, 0.5, 0.6364], ["Ga", "1c", 0.5, 0.5, 0.5], ["Ga", "1d", 0, 0, 0.5], ["Ga", "2g", 0, 0.5, 0.8658]], "relaxed_in": "r²SCAN", "starting_structure": "a calculated one from the Alexandria database"}, "values": {"sites": {"Ca": {"Vzz_1e21_V_per_m2": 0.38, "asymmetry": 0.79, "isotope": "43Ca", "quadrupole_coupling_size_MHz": 0.376, "highest_NQR_line_MHz": 0.075}, "Ir": {"Vzz_1e21_V_per_m2": -4.96, "asymmetry": 0.0, "Vzz_axis": "along c", "isotope": "191Ir", "quadrupole_coupling_size_MHz": 98.0, "highest_NQR_line_MHz": 49.0}, "Cu1": {"Vzz_1e21_V_per_m2": 3.05, "asymmetry": 0.0, "isotope": "63Cu", "quadrupole_coupling_size_MHz": 16.2, "highest_NQR_line_MHz": 8.12}, "Cu2": {"Vzz_1e21_V_per_m2": -1.4, "asymmetry": 0.03, "isotope": "63Cu", "quadrupole_coupling_size_MHz": 7.43, "highest_NQR_line_MHz": 3.72}, "Ga1": {"Vzz_1e21_V_per_m2": -4.75, "asymmetry": 0.0, "isotope": "69Ga", "quadrupole_coupling_size_MHz": 19.6, "highest_NQR_line_MHz": 9.82}, "Ga2": {"Vzz_1e21_V_per_m2": -5.14, "asymmetry": 0.0, "isotope": "69Ga", "quadrupole_coupling_size_MHz": 21.3, "highest_NQR_line_MHz": 10.6}, "Ga3": {"Vzz_1e21_V_per_m2": 7.62, "asymmetry": 0.16, "isotope": "69Ga", "quadrupole_coupling_size_MHz": 31.5, "highest_NQR_line_MHz": 15.8}}}, "ground_state": {"method": "r²SCAN", "program": "dft", "energy_above_hull_meV_per_atom": 33, "magnetic_order": "none"}, "notes_on_the_results": {"notes": ["By Löwdin's projections in the DFT code, Ir's d orbitals hold 8.16 electrons, and dxy + dx²−y² − (dxz + dyz)/2 − dz² is −0.09, with z along the axis of Vzz. These counts move charge from anions to cations, so they compare only between sites with like neighbours, and to about 0.03 electron. A positive imbalance makes Vzz more positive, but uneven p orbitals, which aren't counted, often outweigh it.", "The gradient at Ir is less sure than the known error says.", "At Ca, Cu1, Cu2, Ga1, Ga2 and Ga3, a coarser mesh of k-points may change the gradient by up to a quarter, or by 0.04 × 10²¹ V/m² where it is small."]}, "run_times": {"this_property": ["r²SCAN single point with electric field gradients (10 atoms, 2,250 k-points): 2.4 min on 4 vCPUs (Intel Xeon).", "r²SCAN single point with electric field gradients on a coarser k-mesh as a check (10 atoms, 1,024 k-points): 37 s on 4 vCPUs (Intel Xeon).", "r²SCAN single point (10 atoms, 486 k-points): 45 s on 4 vCPUs (Intel Xeon).", "Together these used 15 vCPU-minutes."]}}